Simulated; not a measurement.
{"formula": "C14H10Cl4Fe2N8", "space_group": "P2_1/c", "property": "relaxed structure and formation energy", "method": {"name": "r²SCAN+rVV10", "program": "dft", "known_error": "On molecular and organic crystals with hydrogen in our tests, none with a Hubbard U, it put 14 formation energies 0.1 eV per atom below their measured enthalpies, and made volumes 5% too small, on average. Its competing phases and elements may have used any of our builds. Put on one zero, their energies agreed within 0.13 meV per atom in nine of ten, but about one magnetic run in fifty ended in another state."}, "notes": ["The hull is built from a list of measured and predicted phases of these elements, in the same method. Most of those were relaxed by a learned potential and then loosely by DFT, which in a few left the potential's cell as it was.", "In our tests the cohesive energies of 22 transition metals missed by 0.4 eV per atom on average, and a compound carries its elements' errors in proportion.", "The formation energy leaves out zero-point energy, which matters with so much hydrogen, and in our tests those of compounds rich in N–H bonds lay 0.06 to 0.19 eV per atom below their measured enthalpies.", "An organic compound can lie far above the hull and still keep, since its bonds change only over high barriers.", "The groups are judged by their atoms' distances, and leave out bonds to metals.", "A label such as C1 counts that element's sites, in the structure's order.", "The formation energy is relative to ferromagnetic bcc Fe, graphite, N₂ molecules, H₂ molecules and Cl₂ molecules.", "Our list of phases has no other structure of this formula, so none was compared.", "Without a U, the gap in r²SCAN+rVV10 of a compound with moments on an open d shell can be several times too narrow.", "r²SCAN+rVV10 can choose the wrong magnetic order, or give one to a crystal that really has none."], "caution": "Some of these results are doubtful; see the notes after them.", "values": {"formation_energy_eV_per_atom": -0.175, "energy_above_hull_meV_per_atom": 189, "cohesive_energy_eV_per_atom": 5.04, "band_gap_eV": 0.96, "gap_is_direct": false, "least_direct_gap_eV": 0.97, "density_g_per_cm3": 2.13, "volume_Å3_per_atom": 11.16, "magnetic_order": "antiferromagnetic", "kind_of_order_is_decided_in_this_method": false, "net_moment_μB_per_formula_unit": 0.0, "covalent_groups_of_non_metals_per_formula_unit": {"C14H10N8": 1}, "dimensions_of_bonding": 2, "is_polar": false, "nearest_neighbours_Å": {"N–H": 1.03, "C–H": 1.08, "C–N": 1.32, "H–Cl": 1.98, "Fe–N": 2.11, "Fe–Cl": 2.39}, "neighbours": {"Fe": "2 N at 2.11 and 2.25 Å and 4 Cl at 2.39 to 2.66 Å [FeN₂Cl₄ octahedron, uneven bonds, angles 78 to 106°]", "C1 and C2": "2 N at 1.32 to 1.37 Å and 1 C at 1.44 to 1.45 Å", "C3": "1 N at 1.34 Å and 2 C at 1.39 and 1.45 Å", "C4, C5 and C7": "1 H at 1.08 Å and 2 C at 1.38 to 1.39 Å (C–C–C 118 to 119°)", "C6": "1 H at 1.08 Å, 1 N at 1.34 Å and 1 C at 1.38 Å (N–C–C 123°)", "N1": "1 H at 1.03 Å, 1 N at 1.33 Å and 1 C at 1.34 Å (N–N–C 111°)", "N2": "1 C at 1.32 Å and 1 N at 1.33 Å (C–N–N 103°)", "N3 and N4": "2 C at 1.34 to 1.37 Å (103 to 118° apart) and 1 Fe at 2.11 to 2.25 Å", "H1": "1 N at 1.03 Å, facing 1 Cl at 1.98 Å (N–H···Cl 172°)", "H2, H3, H4 and H5": "1 C at 1.08 Å", "Cl1": "1 H at 1.98 Å (bonded to another atom) and 2 Fe at 2.39 and 2.66 Å (Fe–Cl–Fe 93°)", "Cl2": "2 Fe at 2.41 and 2.51 Å (96° apart)"}, "shortest_distances_of_other_pairs_Å": {"Fe–C": 2.95, "Fe–Fe": 3.65}, "lowest_mixture_of_other_formulas": [{"formula": "NH4Cl", "space_group": "P-43m", "share_of_atoms": 0.395, "formation_energy_eV_per_atom": -0.706, "structure_is_from": "the Materials Project"}, {"formula": "C", "share_of_atoms": 0.368}, {"formula": "N2", "space_group": "P4_2/mnm", "share_of_atoms": 0.112, "formation_energy_eV_per_atom": -0.047, "structure_is_from": "the Materials Project"}, {"formula": "FeN", "space_group": "F-43m", "share_of_atoms": 0.066, "formation_energy_eV_per_atom": -0.187, "structure_is_from": "the Materials Project"}, {"formula": "FeCl2", "space_group": "R-3m", "share_of_atoms": 0.059, "formation_energy_eV_per_atom": -1.148, "structure_is_from": "the Materials Project"}], "energy_above_that_mixture_meV_per_atom": 189}, "structure": {"cell": {"a": 14.343, "b": 9.038, "c": 6.548, "beta": 92.65}, "sites": [["Fe", "4e", 0.231, 0.1603, 0.1915], ["C", "4e", 0.0357, 0.5469, 0.546], ["C", "4e", 0.1592, 0.6456, 0.6713], ["C", "4e", 0.2558, 0.6636, 0.7414], ["C", "4e", 0.2964, 0.6977, 0.2728], ["C", "4e", 0.3909, 0.691, 0.3241], ["C", "4e", 0.3957, 0.5449, 0.8132], ["C", "4e", 0.4418, 0.6782, 0.8429], ["N", "4e", 0.0206, 0.6896, 0.5881], ["N", "4e", 0.0977, 0.7451, 0.165], ["N", "4e", 0.1248, 0.5134, 0.5997], ["N", "4e", 0.3041, 0.5367, 0.7636], ["H", "4e", 0.0393, 0.2507, 0.9444], ["H", "4e", 0.2544, 0.5985, 0.2523], ["H", "4e", 0.424, 0.5843, 0.3487], ["H", "4e", 0.4315, 0.0605, 0.328], ["H", "4e", 0.4838, 0.1801, 0.6207], ["Cl", "4e", 0.1487, 0.1327, 0.5458], ["Cl", "4e", 0.3352, 0.1838, 0.8962]], "relaxed_in": "r²SCAN+rVV10", "before_relaxation": {"source": "a measured one from the Crystallography Open Database", "space_group": "P2_1/c", "cell": {"a": 14.45, "b": 9.203, "c": 6.734, "beta": 92.84}, "sites": [["Fe", "4e", 0.2322, 0.1631, 0.1891], ["C", "4e", 0.0356, 0.5475, 0.544], ["C", "4e", 0.1581, 0.6439, 0.6657], ["C", "4e", 0.2556, 0.6628, 0.7355], ["C", "4e", 0.2951, 0.7009, 0.267], ["C", "4e", 0.3884, 0.6936, 0.3212], ["C", "4e", 0.3951, 0.5482, 0.811], ["C", "4e", 0.4393, 0.6791, 0.8415], ["N", "4e", 0.0202, 0.6873, 0.5837], ["N", "4e", 0.098, 0.7476, 0.1591], ["N", "4e", 0.124, 0.5139, 0.5968], ["N", "4e", 0.3034, 0.5382, 0.759], ["H", "4e", 0.0323, 0.2302, 0.9361], ["H", "4e", 0.2596, 0.6169, 0.2521], ["H", "4e", 0.4168, 0.6041, 0.3438], ["H", "4e", 0.4294, 0.0369, 0.3267], ["H", "4e", 0.4976, 0.1823, 0.6248], ["Cl", "4e", 0.1499, 0.1331, 0.535], ["Cl", "4e", 0.3339, 0.1808, 0.8962]]}}, "measured": ["Measured at an unlisted temperature: a = 14.450 Å, b = 9.203 Å, c = 6.734 Å and β = 92.84° (Yao et al., Crystal Growth & Design, 2015; COD 4513517). The relaxed volume is 5.2% smaller. In the measured cell, the relaxed fractional coordinates put every atom but H within 0.08 Å of its measured place, and every H within 0.22 Å. A measured place of H is often rough, above all where it was found with X-rays, which hardly see H and put it too near the atom that it is bonded to."], "notes_on_the_results": {"notes": ["DFT reaches this structure both by itself and after a learned potential has taken the relaxation's first steps. No distortion of lower symmetry was looked for, except any that an order of spins or orbitals brings, so the crystal may be unstable against one.", "The formula unit of a net moment is C7H5Cl2FeN4.", "Its volume ends 5% smaller than in the measured structure from which it began. The calculation leaves out thermal and zero-point expansion.", "Through its 2 N and 4 Cl, Fe shares edges with 2 Fe. That count leaves out C.", "The strongest bonds, judged by their lengths, form layers, and the shortest contact between those is H–H at 2.30 Å. Between atoms other than H it is C–Cl at 3.63 Å.", "The magnetic order is undecided, since the lowest states are too close to rank with confidence.", "The band gap is indirect, from the zone-boundary point k = (0.5, 0.5, 0) to Γ. The least direct gap lies at the zone-boundary point k = (0.5, 0.5, 0). Here k is in the reciprocal axes of the conventional cell."]}, "run_times": {"relaxation_and_ground_state": ["The learned potential PET-OMat, first guess at the structure, which DFT may not use (76 atoms): 24 s on 4 vCPUs (AMD EPYC).", "r²SCAN+rVV10 single point, 21 runs: from 10 s (76 atoms, 16 k-points, light settings) to 63 s (76 atoms, 48 k-points, spin-polarised) on 16 vCPUs (AMD EPYC), summing to 13 min.", "r²SCAN+rVV10 relaxation, 6 runs (76 atoms, spin-polarised): from 35 s (24 k-points, 2 steps) to 3.4 min (48 k-points, 6 steps) on 16 vCPUs (AMD EPYC), summing to 9.1 min.", "r²SCAN+rVV10 single point with band energies, 2 runs (76 atoms, 48 k-points, spin-polarised): 2.7 min (bands at 76 k-points) and 3.0 min (bands at 51 k-points) on 16 vCPUs (AMD EPYC).", "Together these used 7.3 vCPU-hours."]}}